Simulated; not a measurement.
{"material": "amorphous SiO₂/largely crystalline HfO₂ with an oxide layer of 50% Gd and 50% Yb", "family": "dipole layers between amorphous silica and largely crystalline hafnia", "design": {"dopant": "Gd", "codopant": "Yb", "share": 50}, "added_cations_1e14_per_cm2": {"Gd": 3.63, "Yb": 3.63}, "method": "Learned potentials made this structure. NEP89 quenched the two films, and PET-MAD relaxed them, and then, with every mass set to 25 u, melted the middle of the stack at 5000 K, held it at 3200 K for 4.5 ps, cooled it to 1400 K in 9 ps and then to 100 K, and relaxed it. r²SCAN in VASP at 420 eV (PAW, Γ point, dipole correction) then relaxed it for up to 12 steps, towards 0.12 eV/Å. Atoms tagged 0 stayed where the potentials put them, and those tagged 2 moved as one body. A threshold shift is the vacuum step of a blank, which is the same stack with a layer of HfO₂, less this stack's. The learned potential is poor for open 4f shells, so it melted Y in place of Gd, and only the DFT relaxation tells the two apart. There Gd is trivalent, with its 4f electrons held in the core, so their levels are left out of the gap. The learned potential is poor for open 4f shells, so it melted Lu in place of Yb, and only the DFT relaxation tells the two apart. There Yb is trivalent, with its 4f electrons held in the core, so their levels are left out of the gap. Our DFT code has no PAW file of Eu, Gd or Yb with 4f in the core, so VASP calculated these cells. The undoped ones are our DFT code's.", "check_against_measurements": "This method missed its check: for six elements, differences between mean shifts were 0.32 V off, where 0.25 was allowed and predicting no change gives 0.44. That supports a large change's direction, and not its size. The other quantities are unchecked. Measured with Gd alone, in other stacks: about −0.35 V from a cap of unknown dose, though +0.11 V without the gate's silicon overlayer (Caraveo-Frescas et al., Applied Physics Letters, 2012). No measured shift was compared for Yb.", "limits": "There is no silicon channel, gate metal or fixed charge, and the layer was put at the interface by hand. The potentials have no explicit long-range electrostatics. PET-MAD's energies favour large dipoles more than r²SCAN's do, so it probably exaggerates differences between layers. The slab's free faces can set its gap. The melt's height is fixed by an assumed volume for each oxide, which the added thickness mostly repeats.", "note": "This is one small glass. Its step scatters from glass to glass by 0.6 to 1.2 V, depending on the layer, so only the mean of many is a prediction. A state's shares are of its weight inside VASP's PAW spheres, and another division would give other shares.", "zero_of_the_shifts": "The blank only adds HfO₂ to HfO₂, which should shift nothing, yet its vacuum step lies 0.26 ± 0.05 V from that of the stack with no layer, for an unknown cause. So the zero of these shifts is unsure by about that much, and those from the blank were mostly more negative than the measured ones.", "threshold_shift_of_all_cells_V": {"mean": -0.424, "standard_error": 0.083, "cells": 128, "mean_from_the_stack_with_no_layer": -0.159}, "r2SCAN": {"vacuum_step_hafnia_less_silica_eV": -1.324, "slab_gap_eV": 4.315, "highest_filled_state_shares": {"O": 0.87, "Si": 0.0, "Hf": 0.02, "Yb": 0.07, "Gd": 0.04}, "lowest_empty_state_shares": {"O": 0.14, "Si": 0.0, "Hf": 0.85, "Yb": 0.0, "Gd": 0.0}, "threshold_shift_V": -0.169, "largest_force_left_eV_per_angstrom": 0.096, "dopants": {"Gd": {"effective_coordination_number": 5.33, "oxygen_bond_angstrom": 2.3, "share_of_its_oxygens_on_Si": 0.21, "share_of_its_oxygens_on_Hf": 0.68}, "Yb": {"effective_coordination_number": 5.14, "oxygen_bond_angstrom": 2.187, "share_of_its_oxygens_on_Si": 0.2, "share_of_its_oxygens_on_Hf": 0.7}}, "Si_O_Si_bridges": 43, "oxygens_on_one_Si": 10, "O_O_bonds": 0}, "HSE06_on_that_structure": {"slab_gap_eV": 5.391}, "structure_from_the_learned_potentials": {"cell_angstrom": [10.5, 10.5, 29.0], "elements": "O Si Si O O Si Si O O Si O O Si O O O O O Si O O O O O O O O O Si O O Si O O O Si Si O O O Si O O O Si O O Si O O Si Si Si O Si O O O O Si O O Si Si Si O Si Si O O O O Hf Hf O Hf Hf O O O Hf Hf O O O O O O O O O O Hf O O O Hf Hf Hf O O O O O O Hf O Hf O O O O O O O O O Hf Hf Hf O O O Hf O O O Hf O O Hf Hf Hf O O Hf O O Hf O O Hf O Hf O Yb Yb O O Gd O Gd O O Yb Gd O O O Yb O O O Gd", "tags": "10001011111010010011000010101010111011110000100001011100011010100010011012111211221212221212222112122111222112121122222121111112121121222211112211111111111111111111", "positions_angstrom": [[10.309, 2.771, 10.388], [2.773, 7.508, 6.084], [5.548, 6.995, 6.888], [3.584, 1.217, 7.829], [2.8, 1.194, 10.379], [3.217, 6.475, 8.595], [10.42, 4.407, 10.469], [6.721, 5.6, 12.607], [4.692, 10.108, 9.628], [2.519, 0.469, 11.822], [7.626, 2.583, 9.295], [2.497, 7.604, 7.684], [10.272, 1.267, 11.037], [8.548, 8.969, 5.926], [0.393, 4.509, 6.663], [2.46, 4.729, 13.556], [6.854, 7.806, 7.4], [10.115, 5.268, 9.026], [4.047, 1.079, 9.371], [0.974, 0.942, 12.072], [9.142, 8.653, 8.497], [6.147, 5.694, 6.127], [2.276, 0.732, 5.697], [8.913, 0.657, 7.464], [4.11, 5.416, 11.697], [10.33, 0.14, 5.319], [10.264, 0.205, 9.808], [8.212, 4.478, 7.37], [9.462, 7.976, 14.135], [4.796, 1.503, 5.547], [9.236, 4.822, 11.551], [2.027, 4.667, 6.617], [3.064, 7.098, 10.046], [6.632, 10.164, 12.213], [5.072, 2.24, 9.874], [0.05, 9.358, 8.917], [6.144, 3.335, 9.401], [8.836, 6.711, 13.308], [7.642, 1.011, 14.324], [1.839, 6.943, 12.161], [6.69, 4.342, 6.827], [7.545, 0.778, 5.203], [4.416, 7.71, 5.932], [2.776, 3.269, 6.207], [7.977, 0.218, 12.946], [5.593, 3.934, 7.97], [2.401, 5.958, 5.649], [9.656, 5.201, 7.479], [9.346, 6.672, 6.868], [8.202, 4.269, 14.144], [8.824, 0.057, 5.932], [5.653, 5.797, 11.332], [2.467, 5.42, 12.128], [0.779, 8.329, 9.946], [1.202, 10.078, 6.024], [2.55, 5.073, 8.105], [4.798, 6.534, 8.249], [1.426, 4.72, 11.017], [6.24, 4.62, 10.36], [6.364, 1.635, 5.96], [5.942, 7.325, 10.842], [6.475, 1.238, 7.542], [8.344, 5.193, 12.841], [3.366, 1.736, 6.314], [7.773, 1.135, 8.526], [0.888, 9.844, 7.615], [2.026, 7.985, 10.941], [8.456, 7.984, 7.192], [6.737, 3.186, 5.715], [8.794, 7.808, 15.629], [7.487, 10.415, 9.544], [1.851, 8.677, 5.431], [4.4, 3.314, 19.65], [4.451, 2.26, 23.371], [9.724, 7.478, 19.927], [8.086, 8.689, 19.671], [0.911, 8.564, 19.642], [2.7, 1.112, 23.795], [7.934, 4.506, 18.016], [7.527, 7.098, 18.605], [2.698, 10.178, 22.268], [6.203, 10.176, 22.266], [4.382, 9.866, 18.155], [4.45, 3.513, 21.789], [2.93, 6.533, 16.454], [6.202, 8.803, 23.736], [9.701, 8.802, 23.747], [7.961, 8.765, 21.784], [1.141, 9.94, 18.166], [2.698, 6.364, 23.796], [7.82, 9.838, 17.97], [4.45, 0.788, 21.98], [9.698, 4.922, 22.272], [7.95, 6.041, 21.976], [6.201, 1.111, 23.794], [2.729, 9.941, 20.158], [6.175, 5.656, 18.174], [4.45, 7.511, 23.368], [2.593, 5.962, 18.344], [0.942, 8.765, 21.784], [7.953, 3.515, 21.787], [1.0, 4.738, 18.157], [6.201, 9.687, 20.062], [4.813, 7.237, 18.303], [0.949, 0.792, 21.979], [2.697, 4.924, 22.274], [4.449, 6.038, 21.981], [0.941, 3.33, 19.632], [4.379, 1.898, 18.058], [6.202, 3.553, 23.742], [4.967, 2.952, 15.092], [7.952, 0.792, 21.976], [0.858, 7.391, 17.898], [6.137, 4.704, 20.036], [0.949, 3.514, 21.792], [2.696, 8.804, 23.736], [6.2, 6.363, 23.795], [7.952, 2.258, 23.37], [6.2, 4.925, 22.271], [6.201, 9.304, 10.504], [4.451, 8.763, 21.784], [1.148, 1.991, 18.024], [4.758, 6.828, 14.525], [6.13, 0.713, 18.329], [3.502, 0.831, 13.02], [9.704, 9.973, 20.03], [9.671, 4.662, 20.132], [7.952, 7.511, 23.367], [7.816, 1.951, 17.822], [9.696, 3.551, 23.746], [7.837, 9.906, 15.833], [2.708, 0.794, 18.54], [0.947, 7.512, 23.369], [2.72, 4.674, 20.134], [9.697, 6.359, 23.797], [9.7, 10.173, 22.27], [9.7, 1.108, 23.797], [0.948, 6.039, 21.98], [4.332, 8.622, 19.7], [6.333, 8.58, 15.608], [6.198, 2.125, 19.836], [7.984, 3.234, 19.6], [2.7, 3.553, 23.747], [0.949, 2.258, 23.374], [0.502, 8.225, 14.183], [4.336, 0.945, 14.897], [4.34, 8.188, 16.211], [6.139, 0.662, 16.273], [2.646, 7.419, 19.788], [9.611, 5.986, 18.369], [8.92, 1.037, 11.934], [7.043, 3.006, 15.664], [9.788, 10.363, 16.173], [2.709, 2.144, 20.024], [6.801, 6.71, 14.731], [3.888, 4.977, 15.14], [9.697, 2.208, 19.759], [3.052, 9.888, 15.797], [8.613, 9.33, 13.626], [9.806, 0.766, 18.162], [2.61, 9.355, 11.535], [4.273, 4.637, 18.066], [6.236, 5.264, 16.172], [1.027, 8.94, 16.131]]}, "structure_after_r2SCAN": {"cell_angstrom": [10.5, 10.5, 29.0], "elements": "O Si Si O O Si Si O O Si O O Si O O O O O Si O O O O O O O O O Si O O Si O O O Si Si O O O Si O O O Si O O Si O O Si Si Si O Si O O O O Si O O Si Si Si O Si Si O O O O Hf Hf O Hf Hf O O O Hf Hf O O O O O O O O O O Hf O O O Hf Hf Hf O O O O O O Hf O Hf O O O O O O O O O Hf Hf Hf O O O Hf O O O Hf O O Hf Hf Hf O O Hf O O Hf O O Hf O Hf O Yb Yb O O Gd O Gd O O Yb Gd O O O Yb O O O Gd", "tags": "10001011111010010011000010101010111011110000100001011100011010100010011012111211221212221212222112122111222112121122222121111112121121222211112211111111111111111111", "positions_angstrom": [[10.304, 2.798, 10.35], [2.773, 7.508, 6.084], [5.548, 6.995, 6.888], [3.584, 1.217, 7.829], [2.715, 1.193, 10.305], [3.217, 6.475, 8.595], [10.411, 4.429, 10.456], [6.68, 5.594, 12.592], [4.65, 10.103, 9.615], [2.472, 0.511, 11.773], [7.608, 2.574, 9.303], [2.497, 7.604, 7.684], [10.246, 1.298, 10.994], [8.548, 8.969, 5.926], [0.393, 4.509, 6.663], [2.384, 4.748, 13.531], [6.854, 7.806, 7.4], [10.115, 5.268, 9.026], [4.013, 1.08, 9.368], [0.922, 0.96, 12.06], [9.142, 8.653, 8.497], [6.147, 5.694, 6.127], [2.276, 0.732, 5.697], [8.913, 0.657, 7.464], [4.08, 5.42, 11.675], [10.33, 0.14, 5.319], [10.254, 0.217, 9.786], [8.212, 4.478, 7.37], [9.345, 8.131, 14.008], [4.796, 1.503, 5.547], [9.235, 4.878, 11.532], [2.027, 4.667, 6.617], [3.074, 7.135, 10.036], [6.532, 10.24, 12.083], [5.041, 2.234, 9.875], [0.05, 9.358, 8.917], [6.121, 3.322, 9.401], [8.706, 6.901, 13.132], [7.485, 1.181, 14.146], [1.83, 6.954, 12.142], [6.69, 4.342, 6.827], [7.545, 0.778, 5.203], [4.416, 7.71, 5.932], [2.776, 3.269, 6.207], [7.856, 0.344, 12.812], [5.593, 3.934, 7.97], [2.401, 5.958, 5.649], [9.656, 5.201, 7.479], [9.346, 6.672, 6.868], [8.303, 4.472, 14.156], [8.824, 0.057, 5.932], [5.623, 5.79, 11.311], [2.439, 5.426, 12.101], [0.78, 8.338, 9.946], [1.202, 10.078, 6.024], [2.55, 5.073, 8.105], [4.798, 6.534, 8.249], [1.421, 4.736, 10.98], [6.21, 4.612, 10.35], [6.364, 1.635, 5.96], [5.937, 7.318, 10.827], [6.475, 1.238, 7.542], [8.34, 5.313, 12.8], [3.366, 1.736, 6.314], [7.773, 1.135, 8.526], [0.888, 9.844, 7.615], [2.029, 8.011, 10.942], [8.456, 7.984, 7.192], [6.737, 3.186, 5.715], [8.683, 7.94, 15.502], [7.469, 10.386, 9.505], [1.851, 8.677, 5.431], [4.253, 3.6, 19.408], [4.305, 2.543, 23.117], [9.579, 7.767, 19.645], [7.944, 8.949, 19.453], [0.765, 8.849, 19.414], [2.554, 1.394, 23.541], [7.734, 4.725, 17.76], [7.349, 7.352, 18.43], [2.551, 10.46, 22.014], [6.057, 10.459, 22.012], [4.261, 10.144, 17.931], [4.304, 3.796, 21.535], [2.783, 6.924, 16.278], [6.056, 9.086, 23.482], [9.554, 9.085, 23.493], [7.815, 9.048, 21.53], [1.017, 10.226, 17.963], [2.552, 6.647, 23.542], [7.685, 10.089, 17.781], [4.304, 1.071, 21.726], [9.552, 5.205, 22.018], [7.804, 6.324, 21.722], [6.055, 1.394, 23.54], [2.603, 10.248, 19.918], [6.016, 5.937, 17.976], [4.304, 7.793, 23.114], [2.438, 6.284, 18.14], [0.796, 9.047, 21.53], [7.806, 3.798, 21.533], [0.883, 5.026, 17.928], [6.055, 9.979, 19.839], [4.673, 7.513, 18.114], [0.803, 1.074, 21.725], [2.551, 5.206, 22.02], [4.303, 6.321, 21.727], [0.806, 3.62, 19.385], [4.265, 2.171, 17.854], [6.056, 3.835, 23.488], [4.948, 3.222, 14.959], [7.806, 1.074, 21.722], [0.742, 7.67, 17.697], [5.973, 4.998, 19.806], [0.803, 3.796, 21.538], [2.55, 9.086, 23.482], [6.054, 6.646, 23.541], [7.806, 2.541, 23.116], [6.054, 5.207, 22.017], [6.166, 9.289, 10.433], [4.305, 9.046, 21.53], [1.013, 2.273, 17.798], [4.622, 7.081, 14.338], [6.005, 0.975, 18.169], [3.507, 0.974, 12.884], [9.556, 10.249, 19.811], [9.508, 4.956, 19.869], [7.806, 7.793, 23.113], [7.72, 2.185, 17.689], [9.55, 3.833, 23.492], [7.705, 10.152, 15.668], [2.576, 1.081, 18.295], [0.801, 7.794, 23.114], [2.589, 4.973, 19.894], [9.551, 6.642, 23.542], [9.554, 10.455, 22.016], [9.554, 1.39, 23.543], [0.802, 6.322, 21.726], [4.181, 8.918, 19.474], [6.216, 8.86, 15.387], [6.056, 2.426, 19.622], [7.864, 3.509, 19.387], [2.554, 3.836, 23.493], [0.803, 2.54, 23.12], [0.383, 8.387, 13.985], [4.343, 1.23, 14.751], [4.234, 8.494, 16.018], [6.065, 0.929, 16.139], [2.501, 7.731, 19.572], [9.45, 6.276, 18.037], [8.849, 1.118, 11.82], [7.023, 3.329, 15.618], [9.65, 10.589, 15.99], [2.569, 2.446, 19.764], [6.668, 6.974, 14.528], [3.805, 5.211, 15.095], [9.584, 2.502, 19.544], [2.969, 10.218, 15.632], [8.484, 9.482, 13.532], [9.686, 1.033, 17.967], [2.583, 9.389, 11.555], [4.114, 4.926, 17.803], [6.118, 5.57, 15.983], [0.961, 9.194, 15.914]]}, "run_times": ["melt and quench of 2 cells with the learned potential PET-MAD, 64 runs (164 atoms): 2,868 to 4,470 s each on 4 vCPUs (AMD EPYC, Intel Xeon).", "r²SCAN relaxation in VASP, 128 runs (164 atoms): 917 to 5,126 s each on 16 vCPUs (AMD EPYC, Intel Xeon).", "HSE06 single point in VASP, 4 runs (164 atoms): 1,371 to 2,022 s each on 16 vCPUs (AMD EPYC, Intel Xeon)."]}